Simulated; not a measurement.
{"material": "Cmc2₁ Si₂N₂O(010) on Im-3m Nb(100)", "what": "A dielectric film's permittivity, and the inverse capacitance of its ideal interface, calculated in r²SCAN+rVV10", "check_against_measurements": "The interface capacitance from this method failed its check against measurements, so it is only an ideal, abrupt interface's and shouldn't be taken for a real device's. On six measured capacitors it did worse than guessing, being about 60 m²/F too low for two of amorphous Al₂O₃, for which sapphire stood in, and from 7 too low to 9 too high for the others. The permittivities were far better than guessing, but also missed the bars that were set beforehand: the static one through a few crystals with soft modes, and the electronic one narrowly.", "cell": {"method": "Both lattices are from r²SCAN+rVV10 in VASP, and the electrode is strained to fit the film. This is the pair's smallest fit, whose faces needn't be those that would grow. The learned potential PET-MAD, with D3's dispersion, relaxed 32 placings and chose the endings and how the two lie. r²SCAN+rVV10 in our DFT code then relaxed the stack to 0.01 eV/Å, within any symmetry that it nearly had, and with the electrode's last 3 Å held where that potential left it. The DFT runs have no spin. It wasn't searched for unstable modes, and nothing tests whether the two would react.", "film": {"bulk_lattice_lengths_A": [8.874, 5.489, 4.849], "atoms": 80, "thickness_between_outer_atoms_A": 20.9, "plane_at_the_interface_before_relaxing": "1 O and 2 Si and 2 N"}, "electrode": {"bulk_lattice_lengths_A": [3.294, 3.294, 3.294], "atoms": 24, "thickness_between_outer_atoms_A": 8.2, "plane_at_the_interface_before_relaxing": "4 Nb", "strain_in_the_plane": "+4.1% and −4.8%"}, "shortest_distance_across": "2.08 Å, from the electrode's Nb to the film's N"}, "definitions": "The permittivity is along the film's normal. For a film of thickness t, 1/C per area is t/(ε ε₀) plus this one interface's inverse capacitance, and a capacitor's other interface adds its own. t counts from where the film would begin if all its atoms had the density of its middle, and each Å by which that plane is moved into the film adds 11.29/ε m²/F. A negative value only means that the film acts thinner than t. The added oxide thickness is the same quantity in Å of SiO₂. The electrode's imperfect screening is included. A small part of that, the Fermi level's rise within its bands, was worked out from its levels outside the program. Here t counts from 1.17 Å above the electrode's highest atom. Our DFT code's own output counts t from the input's dielectric_boundary, midway between the two sides, and lacks that small part, so it prints another value.", "with_relaxed_ions": {"method": "r²SCAN+rVV10, on 6×3 k-points with 0.15 eV of Gaussian smearing. A charged sheet over the film draws in 3×10¹² electrons per cm², and the values come from a straight line through the potential's change in the film. The ions relax in its field, at 0 K, with the film free along its normal and in shear but clamped in its plane. Constant forces cancel those that the first relaxation left.", "program": "Our DFT code (PAW, 500 eV)", "known_error": "The permittivity was a median of 4% from measurements at room temperature, on 39 crystals, but four of the five measured above 30 came out 18 to 110% too high. The inverse capacitance failed its check, and in trials on about 40 stacks a thicker film, a tighter relaxation or an electrode's finer k-mesh moved it by up to 0.8 m²/F, but for one that then fell into another structure.", "errors_from_the_lines_bend_and_any_leak_alone": {"permittivity": 0.02, "inverse_capacitance_m2_per_F": 0.06}, "static_permittivity": 6.13, "inverse_interface_capacitance_m2_per_F": -1.2, "added_oxide_thickness_A": -0.4}, "with_frozen_ions": {"method": "r²SCAN+rVV10, on 6×3 k-points with 0.15 eV of Gaussian smearing. A charged sheet over the film draws in 3×10¹² electrons per cm², and the values come from a straight line through the potential's change in the film. The ions are frozen.", "program": "Our DFT code (PAW, 500 eV)", "known_error": "The permittivity was 5% too high on average, against 36 measured crystals. This inverse capacitance wasn't compared with measurements. A k-mesh twice as fine moved it by up to 0.3 m²/F on ten electrodes. VASP repeated it within 0.5 on five of the six stacks that had a value in both codes.", "errors_from_the_lines_bend_and_any_leak_alone": {"permittivity": 0.007, "inverse_capacitance_m2_per_F": 0.08}, "electronic_permittivity": 3.27, "inverse_interface_capacitance_m2_per_F": -1.4, "added_oxide_thickness_A": -0.5}, "bulk_crystal": {"method": "The dielectric response of the film's bulk crystal in r²SCAN+rVV10, along the film's normal, at 0 K and in a fixed cell", "program": "our DFT code", "known_error": "Against measurements, the electronic value was 5% too high on average (41 crystals). The static one was a median of 5% off (43), but up to 60% too high where a mode is soft, and over three times too high in rutile.", "pressure_at_this_lattice_GPa": -0.4, "static_permittivity": 6.12, "electronic_permittivity": 3.27}, "structure": {"about": "As relaxed above. The first 80 atoms are the film's.", "cell_in_the_plane_A": [[4.849, 0.0], [0.0, 8.874]], "symbols": "N N Si Si O O Si Si N N N N Si Si O O Si Si N N N N Si Si O O Si Si N N N N Si Si O O Si Si N N N N Si Si O O Si Si N N N N Si Si O O Si Si N N N N Si Si O O Si Si N N N N Si Si O O Si Si N N Nb Nb Nb Nb Nb Nb Nb Nb Nb Nb Nb Nb Nb Nb Nb Nb Nb Nb Nb Nb Nb Nb Nb Nb", "positions_A": "3.19 1.87 36.68; 3.19 6.95 36.67; 4.68 1.43 36.31; 4.68 7.38 36.30; 0.43 8.84 36.67; 2.54 4.41 35.77; 2.47 2.80 35.49; 2.47 6.01 35.48; 0.80 2.34 35.27; 0.80 6.47 35.26; 3.20 6.30 33.90; 3.20 2.50 33.91; 4.88 5.97 33.77; 4.88 2.83 33.78; 0.35 4.40 33.53; 2.71 8.84 33.05; 2.46 7.27 32.69; 2.46 1.54 32.70; 0.78 6.90 32.53; 0.78 1.90 32.54; 3.20 1.88 31.17; 3.21 6.93 31.16; 4.88 1.53 31.03; 4.88 7.28 31.02; 0.30 -0.03 30.68; 2.72 4.41 30.30; 2.45 2.84 29.95; 2.46 5.97 29.94; 0.78 2.49 29.80; 0.78 6.33 29.79; 3.21 6.32 28.42; 3.20 2.48 28.44; 4.88 5.97 28.27; 4.88 2.84 28.29; 0.30 4.40 27.93; 2.72 -0.04 27.56; 2.46 7.27 27.19; 2.45 1.53 27.21; 0.79 6.91 27.04; 0.78 1.88 27.07; 3.20 1.89 25.70; 3.21 6.92 25.68; 4.87 1.53 25.55; 4.89 7.28 25.53; 0.29 -0.03 25.19; 2.72 4.41 24.81; 2.45 2.84 24.47; 2.46 5.97 24.45; 0.77 2.49 24.33; 0.79 6.34 24.29; 3.22 6.33 22.93; 3.20 2.47 22.96; 4.89 5.97 22.78; 4.87 2.84 22.82; 0.29 4.39 22.45; 2.72 -0.04 22.03; 2.47 7.26 21.69; 2.44 1.53 21.73; 0.80 6.88 21.54; 0.77 1.88 21.59; 3.19 1.93 20.22; 3.23 6.88 20.19; 4.86 1.53 20.09; 0.05 7.27 20.03; 0.26 -0.03 19.74; 2.67 4.42 19.19; 2.42 2.82 18.96; 2.48 6.01 18.91; 0.77 2.42 18.84; 0.82 6.43 18.74; 3.27 6.46 17.43; 3.18 2.36 17.47; 0.06 5.98 17.26; 4.84 2.80 17.35; 0.14 4.38 17.16; 2.21 -0.05 16.34; 2.50 7.18 16.04; 2.40 1.62 16.12; 0.90 6.48 15.83; 0.76 2.15 15.97; 2.10 6.87 6.00; 4.53 6.88 7.49; 2.10 6.87 9.12; 4.53 6.88 10.84; 2.08 6.91 12.36; 4.44 6.90 14.13; 2.10 2.44 6.00; 4.53 2.44 7.49; 2.10 2.46 9.14; 4.53 2.47 10.92; 2.11 2.50 12.54; 4.52 2.32 14.21; 4.53 0.22 6.00; 2.10 0.22 7.49; 4.52 0.24 9.12; 2.10 0.27 10.82; 4.56 0.24 12.45; 2.24 0.21 13.98; 4.53 4.65 6.00; 2.10 4.66 7.49; 4.54 4.65 9.15; 2.12 4.66 10.91; 4.50 4.68 12.58; 1.96 5.02 14.23"}, "run_times": ["structure search with the learned potential PET-MAD and D3 (104 atoms): 302 s on 16 vCPUs (AMD EPYC).", "r²SCAN+rVV10 relaxation of the stack in our DFT code (104 atoms): 581 s on 16 vCPUs (AMD EPYC).", "r²SCAN+rVV10 gating of the stack with frozen ions in our DFT code (104 atoms): 378 s on 16 vCPUs (AMD EPYC).", "r²SCAN+rVV10 gating of the stack with relaxed ions in our DFT code (104 atoms): 1,105 s on 32 vCPUs (AMD EPYC).", "r²SCAN+rVV10 dielectric response of the bulk crystal in our DFT code (10 atoms): 39 s on 16 vCPUs (AMD EPYC)."]}